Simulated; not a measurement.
{"formula": "YAgS2", "space_group": "P3m1", "property": "piezoelectric response", "method": {"name": "r²SCAN, from the Berry phases and stresses of strained cells, the Born charges and the vibrations at Γ, at 0 K", "program": "dft", "known_error": "In our tests of r²SCAN on three crystals like wurtzite, d₃₃ was 2 to 20% from the measured one, and a soft crystal's coefficients, or those whose electrons' and atoms' parts largely cancel, can be much further off."}, "notes": ["The coefficients are the independent ones of one domain, in Voigt's notation, with x along a and y in the plane of a and b. e is for a held strain, and d for a free crystal. Both change sign in the inverted crystal.", "The remaining notes are on the crystal's structure and ground state.", "r²SCAN puts Cu's and Ag's filled d levels too high, so such a compound's gap is typically 0.6 to 1.1 eV too narrow, and can close."], "caution": "Some of these results are doubtful; see the notes after them.", "structure": {"cell": {"a": 4.033, "c": 6.634}, "sites": [["Ag", "1a", 0, 0, 0], ["Y", "1b", "1/3", "2/3", 0.4217], ["S", "1a", 0, 0, 0.6283], ["S", "1c", "2/3", "1/3", 0.1869]], "relaxed_in": "r²SCAN", "starting_structure": "a calculated one from the Open Quantum Materials Database"}, "values": {"largest_longitudinal_e_C_per_m2": 0.53, "largest_longitudinal_d_pC_per_N": null, "largest_shear_d_pC_per_N": null, "size_of_hydrostatic_d_pC_per_N": 0.5, "largest_longitudinal_g_mV_m_per_N": null, "largest_thickness_coupling_k2_percent": 2.2, "largest_shear_thickness_coupling_k2_percent": null, "largest_clamped_film_e31f_C_per_m2": 0.77, "largest_harvesting_figure_GPa": null, "e_C_per_m2": {"e15": 0.35, "e22": -0.38, "e31": 0.06, "e33": -0.19}, "d_pC_per_N": null, "elastic_constants_GPa": {"C11": 111, "C12": 46.2, "C13": 46.2, "C33": 96.0, "C44": 5.8, "C14": 0.5}}, "ground_state": {"method": "r²SCAN", "program": "dft", "energy_above_hull_meV_per_atom": 8, "magnetic_order": "none"}, "notes_on_the_results": {"notes": ["Strain coefficients, for a free crystal, as calculated but too unsure to count: d₁₅ = 58.7, d₂₂ = −5.4, d₃₁ = 1.4 and d₃₃ = −3.3 pC/N.", "The longitudinal e is largest in size along (x, y, z) = (0.00, −0.93, 0.36), at +0.53 C/m². Of that, −0.31 comes from the electrons with the atoms held, and +0.84 from the atoms' shifts.", "A plate's most nearly longitudinal thickness vibration has a coupling k² of up to 2.2%, with the plate's normal along (x, y, z) = (0.00, −0.86, 0.51). Along it, the static permittivity with the cell held is 13.9, and the stiffness against stretching is 90 GPa. A shear thickness vibration's k² is too unsure to count as a result, since a small error in the forces would change it by more than a quarter.", "In a film that its substrate holds in the plane, the transverse coefficient e₃₁,f, which is the charge on its faces for a stretch in the plane, is up to 0.77 C/m² in size, with the film's normal along (x, y, z) = (0.00, −0.97, 0.25). With that normal, e₃₁,f is −0.77 C/m² for a stretch along (x, y, z) = (0.00, 0.25, 0.97), against −0.69 for one across that. Of the −0.77, +0.39 comes from the electrons with the atoms held, and −1.16 from the atoms' shifts, to which the vibration at 225 cm⁻¹ (90% S, by kinetic energy) gives −0.77. Its square over the permittivity is too unsure to count as a result, since a small error in the forces would change that by more than a quarter.", "The strain coefficients d are too unsure to count one by one, since together they would change by more than a quarter with C₁₁, C₂₂, … C₆₆ each 1 GPa stiffer and the vibrations stiffer by their likely error. Most of that change comes from the vibrations, the lowest of which is at 53 cm⁻¹. So stiffened, the largest longitudinal d would be 17.2 pC/N, a plate's largest voltage coefficient g would be 132 mV m/N and the largest shear coefficient would be 38.6 pC/N. The hydrostatic coefficient, which is the polarisation that an equal pressure on all sides gives, is less sensitive, and is 0.5 pC/N in size. For a field along the polar axis, in whichever sense gives the larger result, the least of the three principal strain coefficients is −1.4 pC/N.", "Those oversensitive figures came out as follows: the shear k² 12.8%, e₃₁,f²/ε 4.2 GPa, the largest longitudinal d 25.7 pC/N, a plate's largest g 189.5 mV m/N and the largest shear coefficient 59.7 pC/N.", "The remaining notes are on the crystal's structure and ground state.", "The crystal lies 8 meV per atom above another structure of this formula, one built by analogy with a form of YCuS₂, in space group Pnma."]}, "run_times": {"this_property": ["r²SCAN DFPT Γ-point phonons, permittivity and Born charges with their ground state (4 atoms, 196 k-points, further k-points of its own for the field's response): 35 s on 4 vCPUs (AMD EPYC).", "r²SCAN single point with Berry-phase polarisation, 5 runs (4 atoms, 144 k-points): 5 to 8 s each on 4 vCPUs (Intel Xeon), summing to 34 s.", "Together these used 4.6 vCPU-minutes."]}}